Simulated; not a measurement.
{"formula": "Mn0.5In0.5Pd3", "space_group": "I4/mmm", "property": "random alloy", "of": {"alloy": "Mn1-xInxPd3", "x": 0.5}, "method": {"name": "r²SCAN on a special quasirandom cell of 64 atoms, at 0 K and without the entropy of mixing", "program": "The DFT code, and icet 4.0 for the arrangement", "known_error": "We have no test on such alloys, and in our tests on eight alloys of two metals, the mixing energy missed the measured or fitted one by 17 meV per atom on average, and by 48 in Cu–Au."}, "notes": ["In our tests on metals, r²SCAN made strong magnets' moments 14% too large on average, and gave moments to many that have no magnetic order, which can also shift a mixing energy.", "The distances are means over each shared site's 12 nearest atoms."], "values": {"mixing_energy_meV_per_atom": 9.6, "interaction_parameter_eV_per_shared_site": 0.153, "formation_energy_eV_per_atom": -0.424, "net_spin_moment_μB_per_atom": 0.0, "mean_sizes_of_spin_moments_in_atomic_spheres_μB": {"Mn": 4.23}, "density_g_per_cm3": 10.87, "volume_Å3_per_atom": 15.44, "volume_above_vegards_law_percent": 0.2, "mean_nearest_neighbour_distances_Å": {"Mn–Pd": 2.78, "In–Pd": 2.81}}, "structure": {"cell": {"a": 3.968, "c": 15.689}, "sites": [[{"Mn": 0.5, "In": 0.5}, "4e", 0, 0, 0.1243], ["Pd", "4c", 0, 0.5, 0], ["Pd", "4d", 0, 0.5, 0.25], ["Pd", "4e", 0, 0, 0.3742]], "relaxed_in": "r²SCAN", "starting_structure": "one between the relaxed MnPd3 and Pd3In, both begun in the structure of MnPd3, which is a measured one from the Crystallography Open Database"}, "ground_state": {"method": "r²SCAN", "program": "dft", "energy_above_hull_meV_per_atom": 10}, "notes_on_the_results": {"notes": ["The mixing energy takes the end members on the cell's own k-points, and would be 9.5 meV per atom with them on their usual meshes. In our tests on small cells of metals, the k-points left errors of up to 4 meV per atom in the mixing energy.", "The cell's spins were started in the antiferromagnetic order that was found for MnPd3. No other start was tried, so a lower state may exist, and a real alloy's spins may be disordered. The mixing energy is taken from each end member's own lowest state, which for Pd3In has no moments.", "The structure is the supercell's average, in MnPd3's symmetry, and the atoms lie up to 0.05 Å from its sites. A learned potential took the relaxation's first steps, and DFT finished it.", "The formation energy is relative to tetragonal In, antiferromagnetic δ-Mn (lower in r²SCAN than its usual form) and fcc Pd (ferromagnetic in r²SCAN, unlike the real metal; the moments lower that metal by about 10 meV per Pd atom).", "Another structure of this formula, one from OQMD in space group I4mm, lies 2 meV per atom above the crystal, which counts as a tie, and has nearly the same volume."]}, "run_times": {"this_property": ["r²SCAN single point, 8 runs (spin-polarised): from 7 s (8 atoms, 64 k-points) to 23 s (8 atoms, 800 k-points) on 4 vCPUs (AMD EPYC), summing to 2.2 min.", "r²SCAN single point, 5 runs (16 atoms, spin-polarised): from 11 s (200 k-points, light settings) to 22 s (288 k-points, light settings) on 16 vCPUs (AMD EPYC), summing to 82 s.", "r²SCAN relaxation, 2 runs (spin-polarised): 12 s (8 atoms, 400 k-points, 6 steps) and 19 s (16 atoms, 196 k-points, 5 steps) on 16 vCPUs (AMD EPYC).", "r²SCAN relaxation (16 atoms, 196 k-points, spin-polarised, 5 steps): 2.9 min on 16 vCPUs (AMD EPYC).", "r²SCAN single point, 2 runs (16 atoms, 392 k-points, spin-polarised): 99 s to 1.9 min each on 16 vCPUs (AMD EPYC).", "r²SCAN single point with band energies (16 atoms, 392 k-points, bands at 111 k-points, spin-polarised): 40 s on 16 vCPUs (AMD EPYC).", "The learned potential PET-MAD, first guess at the structure, which DFT may not use (8 atoms): 15 s on 4 vCPUs (AMD EPYC).", "r²SCAN single point, 6 runs (8 atoms): from 8 s (64 k-points, spin-polarised) to 89 s (960 k-points) on 4 vCPUs (Intel Xeon), summing to 2.5 min.", "r²SCAN single point, 2 runs (spin-polarised): 66 s (16 atoms, 480 k-points) and 9.8 min (64 atoms, 120 k-points) on 16 vCPUs (Intel Xeon).", "r²SCAN relaxation (8 atoms, 400 k-points, 5 steps): 19 s on 4 vCPUs (Intel Xeon).", "r²SCAN relaxation (64 atoms, 60 k-points, spin-polarised, 5 steps): 18 min on 16 vCPUs (Intel Xeon).", "r²SCAN single point with band energies (8 atoms, 400 k-points, bands at 172 k-points): 29 s on 4 vCPUs (Intel Xeon).", "The learned potential PET-OMat, relaxations of the shaken end members, with the choice of their supercell (64 atoms): 22 s on 4 vCPUs (AMD EPYC).", "icet and the learned potential PET-OMat, search for a special quasirandom structure, and its relaxation to start DFT from (64 atoms): 28 s on 4 vCPUs (AMD EPYC).", "Together these used 11 vCPU-hours.", "Its runs, timed or not, include those on its pure end members."]}}